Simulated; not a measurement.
{"material": "amorphous SiO₂/largely crystalline HfO₂ with an oxide layer of 50% Ca and 50% Nb, at 3.6×10¹⁴ cations/cm²", "family": "thinner and thicker dipole layers between amorphous silica and largely crystalline hafnia", "design": {"dopant": "Ca", "codopant": "Nb", "share": 50, "cations": 4}, "added_cations_1e14_per_cm2": {"Ca": 1.81, "Nb": 1.81}, "method": "Learned potentials made this structure. NEP89 quenched the two films, and PET-MAD relaxed them, and then, with every mass set to 25 u, melted the middle of the stack at 5000 K, held it at 3200 K for 4.5 ps, cooled it to 1400 K in 9 ps and then to 100 K, and relaxed it. r²SCAN at 500 eV (PAW, Γ point, dipole correction) then relaxed it for up to 12 steps, towards 0.12 eV/Å. Atoms tagged 0 stayed where the potentials put them, and those tagged 2 moved as one body. The undoped stacks' and crystalline oxides' values were calculated beforehand in the DFT code, with the same PAW files. A threshold shift is the vacuum step of a blank, which is the same stack with a layer of HfO₂, less this stack's. The blank's layer has as many cations as this one. What HSE06 adds to the blank is taken from a blank with eight. No cell was tested for whether bonds still join the silica to the hafnia.", "check_against_measurements": "At this dose the method failed its check. With La, Al and Y, mean shifts from the blank were 0.165 V off, where predicting no shift gives 0.166, though the three came out in the measured order. From the stack with no layer, which wasn't the check's zero, they were 0.05 V off. The measured values were interpolated or scaled from other doses, and the other elements and quantities are unchecked at this one. No measured shift was compared for Ca. No measured shift was compared for Nb.", "limits": "There is no silicon channel, gate metal or fixed charge, and the layer was put at the interface by hand. The potentials have no explicit long-range electrostatics. PET-MAD's energies favour large dipoles more than r²SCAN's do, so it probably exaggerates differences between layers. The slab's free faces can set its gap. The melt's height is fixed by an assumed volume for each oxide, which the added thickness mostly repeats.", "note": "This is one small glass. Its step scatters from glass to glass by 0.6 to 1.2 V, depending on the layer, so only the mean of many is a prediction. A state's shares are as the DFT code divides it among the atoms, and another division would give other shares.", "zero_of_the_shifts": "The blank only adds HfO₂ to HfO₂, which should shift nothing, yet its vacuum step lies 0.21 ± 0.05 V from that of the stack with no layer, for an unknown cause. So the zero of these shifts is unsure by about that much, and those from the blank were mostly more negative than the measured ones.", "threshold_shift_of_all_cells_V": {"mean": -0.224, "standard_error": 0.067, "cells": 128, "mean_from_the_stack_with_no_layer": -0.011}, "r2SCAN": {"vacuum_step_hafnia_less_silica_eV": -0.779, "slab_gap_eV": 3.469, "highest_filled_state_shares": {"O": 0.95, "Si": 0.0, "Hf": 0.05, "Ca": 0.0, "Nb": 0.0}, "lowest_empty_state_shares": {"O": 0.34, "Si": 0.0, "Hf": 0.12, "Ca": 0.0, "Nb": 0.54}, "threshold_shift_V": -0.833, "largest_force_left_eV_per_angstrom": 0.865, "dopants": {"Ca": {"effective_coordination_number": 3.38, "oxygen_bond_angstrom": 2.242, "share_of_its_oxygens_on_Si": 0.57, "share_of_its_oxygens_on_Hf": 0.43}, "Nb": {"effective_coordination_number": 4.81, "oxygen_bond_angstrom": 1.929, "share_of_its_oxygens_on_Si": 0.18, "share_of_its_oxygens_on_Hf": 0.82}}, "Si_O_Si_bridges": 43, "oxygens_on_one_Si": 10, "O_O_bonds": 0}, "structure_from_the_learned_potentials": {"cell_angstrom": [10.5, 10.5, 28.0], "elements": "O O O O O O Si O O O O Si O Si O O O O O O Si Si O O O Si O O Si Si O O Si O O O Si Si O O O Si O Si O Si O O O O O Si Si Si O O Si Si O Si O Si O Si O O O Si O O O Si O Hf Hf O O Hf O Hf Hf O O Hf O O Hf O O O O O Hf Hf Hf O O O O O O Hf O Hf O O O Hf O Hf O Hf Hf Hf O O Hf O O O O O O Hf O O O O O O O O Hf O O O Hf Hf O O Hf Hf O O O Ca Ca O O O Nb O O Nb O", "tags": "01110010100100101010101110010100001011001011010001100111001001001101110112221122112222222111111122212222122211122111112121111222112112212122211111111111111", "positions_angstrom": [[5.513, 0.102, 5.603], [9.689, 0.766, 10.065], [0.582, 4.939, 16.87], [6.72, 6.172, 9.532], [1.048, 9.253, 6.367], [4.401, 6.578, 8.491], [4.3, 3.512, 9.671], [0.268, 1.223, 5.562], [7.821, 3.855, 10.098], [9.171, 1.807, 7.548], [7.974, 6.078, 5.434], [3.272, 1.14, 11.25], [6.774, 4.021, 6.412], [9.333, 6.546, 8.176], [8.313, 1.282, 12.439], [2.059, 8.61, 8.68], [5.915, 9.686, 12.674], [5.366, 3.629, 8.494], [7.561, 6.987, 14.077], [2.837, 3.448, 9.054], [5.654, 7.35, 9.281], [8.251, 4.642, 6.212], [4.348, 4.782, 10.69], [7.981, 5.567, 11.966], [4.195, 3.477, 14.116], [6.03, 10.327, 8.617], [4.247, 4.987, 6.449], [6.26, 0.162, 10.181], [10.263, 1.562, 8.701], [2.38, 8.638, 10.281], [8.074, 7.434, 7.621], [4.642, 2.486, 6.195], [9.298, 1.867, 5.928], [9.106, 3.44, 5.49], [8.157, 9.438, 11.205], [2.879, 0.58, 6.102], [6.553, 9.388, 11.243], [3.065, 5.676, 11.219], [4.71, 0.629, 8.076], [7.489, 8.835, 5.507], [3.644, 1.116, 12.791], [4.408, 0.924, 6.486], [9.259, 6.3, 9.766], [0.288, 8.523, 12.614], [7.22, 0.104, 7.564], [3.723, 5.022, 14.178], [5.75, 8.758, 8.38], [9.016, 5.047, 7.602], [2.831, 7.26, 6.546], [1.922, 2.043, 11.022], [1.084, 8.51, 11.202], [1.318, 0.357, 6.482], [1.547, 7.996, 7.273], [1.589, 3.354, 10.088], [1.833, 2.397, 15.578], [1.701, 4.803, 10.86], [7.268, 7.373, 6.188], [4.265, 6.544, 6.869], [5.742, 8.081, 10.756], [5.257, 3.793, 6.881], [1.049, 0.831, 8.019], [7.959, 5.408, 10.328], [5.643, 7.14, 6.227], [7.098, 10.354, 5.952], [4.488, 2.123, 10.552], [3.132, 7.21, 10.662], [0.276, 7.023, 7.556], [9.161, 0.215, 11.565], [3.233, 5.739, 12.805], [0.246, 3.025, 9.284], [8.124, 0.929, 5.29], [8.725, 6.397, 13.14], [9.338, 1.999, 18.41], [0.453, 1.952, 22.279], [0.454, 7.207, 22.278], [5.706, 3.105, 22.701], [6.977, 2.166, 17.008], [3.465, 1.74, 14.782], [9.207, 8.357, 22.702], [9.204, 9.792, 21.174], [5.709, 3.67, 17.283], [2.042, 7.519, 18.949], [2.198, 8.354, 22.704], [7.453, 7.208, 22.282], [7.453, 0.703, 20.693], [3.953, 0.703, 20.691], [2.204, 4.541, 21.181], [5.704, 8.356, 22.71], [9.204, 5.914, 22.651], [5.491, 0.889, 14.85], [3.61, 9.889, 17.14], [2.198, 10.093, 19.106], [6.437, 6.801, 15.616], [0.416, 0.936, 18.644], [7.646, 0.874, 18.41], [7.878, 7.427, 16.918], [7.457, 3.429, 20.886], [3.953, 5.954, 20.696], [0.456, 5.946, 20.698], [9.204, 10.0, 19.08], [0.455, 3.42, 20.888], [3.953, 7.205, 22.282], [5.7, 0.665, 22.648], [2.202, 9.79, 21.172], [4.932, 5.861, 14.773], [0.453, 8.67, 20.879], [2.206, 5.912, 22.652], [5.705, 4.545, 21.176], [0.534, 9.989, 17.152], [3.746, 6.312, 18.49], [4.17, 2.198, 16.94], [5.703, 9.793, 21.178], [9.207, 4.543, 21.18], [3.846, 0.8, 18.477], [9.242, 7.357, 18.943], [5.616, 6.932, 18.381], [0.306, 6.016, 18.611], [2.115, 4.866, 19.007], [2.201, 3.102, 22.709], [0.373, 7.502, 16.826], [3.954, 3.428, 20.892], [10.276, 10.092, 12.608], [3.069, 7.318, 16.729], [2.186, 3.693, 17.07], [3.119, 10.083, 14.656], [9.202, 0.662, 22.646], [3.954, 8.676, 20.893], [0.453, 0.696, 20.694], [6.964, 5.089, 16.693], [5.716, 0.202, 18.91], [7.452, 5.955, 20.698], [9.172, 4.854, 19.032], [7.517, 6.105, 18.549], [9.204, 3.104, 22.706], [5.702, 5.914, 22.65], [3.937, 4.75, 17.212], [7.454, 1.959, 22.275], [9.286, 8.746, 17.459], [7.453, 8.676, 20.891], [2.202, 0.66, 22.644], [3.952, 1.955, 22.277], [0.804, 6.303, 15.178], [2.015, 2.134, 18.412], [5.962, 4.378, 19.063], [5.565, 8.596, 15.492], [6.834, 2.397, 11.23], [7.717, 1.114, 15.07], [8.092, 10.242, 16.767], [9.797, 5.631, 14.115], [9.508, 7.583, 12.406], [4.862, 9.749, 14.288], [1.035, 7.926, 13.931], [2.357, 5.061, 15.069], [2.129, 8.765, 17.466], [3.137, 10.089, 10.634]]}, "structure_after_r2SCAN": {"cell_angstrom": [10.5, 10.5, 28.0], "elements": "O O O O O O Si O O O O Si O Si O O O O O O Si Si O O O Si O O Si Si O O Si O O O Si Si O O O Si O Si O Si O O O O O Si Si Si O O Si Si O Si O Si O Si O O O Si O O O Si O Hf Hf O O Hf O Hf Hf O O Hf O O Hf O O O O O Hf Hf Hf O O O O O O Hf O Hf O O O Hf O Hf O Hf Hf Hf O O Hf O O O O O O Hf O O O O O O O O Hf O O O Hf Hf O O Hf Hf O O O Ca Ca O O O Nb O O Nb O", "tags": "01110010100100101010101110010100001011001011010001100111001001001101110112221122112222222111111122212222122211122111112121111222112112212122211111111111111", "positions_angstrom": [[5.513, 0.102, 5.603], [9.568, 0.801, 10.026], [0.356, 5.45, 16.773], [6.725, 6.266, 9.609], [1.048, 9.253, 6.367], [4.401, 6.578, 8.491], [4.29, 3.563, 9.675], [0.268, 1.223, 5.562], [7.927, 3.991, 10.048], [9.171, 1.807, 7.548], [7.974, 6.078, 5.434], [3.309, 1.124, 11.168], [6.774, 4.021, 6.412], [9.333, 6.546, 8.176], [8.17, 1.424, 12.345], [2.059, 8.61, 8.68], [5.748, 9.908, 12.682], [5.366, 3.629, 8.494], [7.487, 7.363, 13.821], [2.837, 3.448, 9.054], [5.623, 7.392, 9.32], [8.251, 4.642, 6.212], [4.342, 4.847, 10.664], [8.067, 5.677, 11.988], [3.708, 3.469, 13.877], [6.03, 10.327, 8.617], [4.247, 4.987, 6.449], [6.243, 0.198, 10.157], [10.263, 1.562, 8.701], [2.418, 8.712, 10.243], [8.074, 7.434, 7.621], [4.642, 2.486, 6.195], [9.298, 1.867, 5.928], [9.106, 3.44, 5.49], [8.041, 9.501, 11.308], [2.879, 0.58, 6.102], [6.431, 9.476, 11.317], [3.072, 5.719, 11.248], [4.71, 0.629, 8.076], [7.489, 8.835, 5.507], [3.562, 0.948, 12.718], [4.408, 0.924, 6.486], [9.288, 6.383, 9.764], [0.299, 8.757, 12.515], [7.22, 0.104, 7.564], [3.609, 5.051, 14.166], [5.75, 8.758, 8.38], [9.016, 5.047, 7.602], [2.831, 7.26, 6.546], [1.941, 1.999, 10.976], [1.13, 8.853, 11.142], [1.318, 0.357, 6.482], [1.547, 7.996, 7.273], [1.6, 3.346, 10.107], [1.422, 2.704, 15.698], [1.741, 4.766, 10.948], [7.268, 7.373, 6.188], [4.265, 6.544, 6.869], [5.635, 8.16, 10.788], [5.257, 3.793, 6.881], [1.049, 0.831, 8.019], [8.0, 5.523, 10.363], [5.643, 7.14, 6.227], [7.098, 10.354, 5.952], [4.504, 2.188, 10.573], [3.029, 7.24, 10.668], [0.276, 7.023, 7.556], [9.034, 0.31, 11.558], [3.392, 5.92, 12.811], [0.26, 3.018, 9.295], [8.124, 0.929, 5.29], [8.756, 6.662, 13.073], [9.014, 2.573, 18.236], [0.099, 2.55, 22.107], [0.1, 7.805, 22.105], [5.352, 3.704, 22.528], [6.595, 2.725, 16.773], [3.028, 1.955, 14.962], [8.854, 8.955, 22.53], [8.851, 10.39, 21.001], [5.443, 4.329, 16.994], [1.702, 8.123, 18.747], [1.845, 8.953, 22.531], [7.099, 7.807, 22.11], [7.099, 1.301, 20.52], [3.599, 1.301, 20.518], [1.85, 5.139, 21.008], [5.35, 8.954, 22.538], [8.85, 6.513, 22.478], [5.091, 0.979, 14.947], [3.33, 10.377, 17.037], [1.837, 10.646, 18.919], [6.289, 7.138, 15.301], [0.08, 1.492, 18.466], [7.314, 1.48, 18.195], [7.346, 8.118, 16.664], [7.103, 4.027, 20.714], [3.6, 6.552, 20.523], [0.103, 6.544, 20.526], [8.857, 10.571, 18.872], [0.101, 4.018, 20.716], [3.599, 7.803, 22.11], [5.347, 1.263, 22.475], [1.849, 10.388, 21.0], [4.99, 5.453, 14.957], [0.1, 9.268, 20.707], [1.852, 6.511, 22.48], [5.351, 5.144, 21.004], [0.207, 10.519, 16.961], [3.382, 6.877, 18.383], [3.823, 2.714, 16.802], [5.349, 10.392, 21.006], [8.854, 5.142, 21.007], [3.524, 1.335, 18.373], [8.833, 7.942, 18.702], [5.225, 7.528, 18.322], [-0.072, 6.58, 18.44], [1.742, 5.453, 18.896], [1.848, 3.7, 22.536], [-0.029, 8.019, 16.631], [3.6, 4.026, 20.719], [10.182, 10.269, 12.58], [2.557, 7.75, 16.486], [1.9, 4.176, 17.044], [2.627, 10.42, 14.688], [8.849, 1.26, 22.474], [3.601, 9.275, 20.721], [0.099, 1.294, 20.522], [6.88, 5.668, 16.62], [5.397, 0.758, 18.762], [7.099, 6.553, 20.526], [8.832, 5.453, 18.88], [7.124, 6.721, 18.397], [8.85, 3.702, 22.533], [5.348, 6.512, 22.478], [3.61, 5.257, 17.247], [7.1, 2.557, 22.103], [8.905, 9.301, 17.224], [7.099, 9.275, 20.719], [1.848, 1.258, 22.472], [3.599, 2.553, 22.104], [0.825, 6.768, 15.187], [1.73, 2.677, 18.428], [5.694, 4.954, 18.839], [4.848, 8.431, 14.902], [6.914, 2.378, 10.826], [7.276, 1.554, 14.812], [7.786, 10.859, 16.556], [9.751, 6.041, 14.185], [9.614, 7.722, 12.233], [4.363, 10.05, 14.093], [1.098, 8.232, 13.806], [2.265, 5.323, 15.035], [1.778, 9.332, 17.241], [3.28, 10.113, 10.478]]}, "run_times": ["melt and quench of 2 cells with the learned potential PET-MAD, 64 runs (155 atoms): 2,238 to 5,243 s each on 4 vCPUs (AMD EPYC, Intel Xeon).", "r²SCAN relaxation, 128 runs (155 atoms): 98 to 640 s each on 16 vCPUs (AMD EPYC, Intel Xeon).", "HSE06 single point, 4 runs (155 atoms): 400 to 647 s each on 16 vCPUs (AMD EPYC)."]}